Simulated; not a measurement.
{"formula": "Rb2BiAuCl6", "space_group": "P1", "property": "orbital make-up of the electronic states", "method": {"name": "r²SCAN+rVV10, with Löwdin's projections of the states", "program": "our DFT code", "known_error": "In our tests on 61 crystals, our DFT code and VASP agreed within 0.05 eV on a centre and 1 point on a share nine times in ten, but another choice of orbitals often changes a share by 10 to 60% of itself, and typically moves a centre by 0.1 eV, or by 0.3 for an early metal's d and 0.7 for a metal's p."}, "notes": ["Our DFT code projects the states on free atoms' orbitals, made orthogonal by Löwdin's method, and our own script averages over energy, so counts and shares are approximate.", "A shell's centre is the mean energy of the middle 80% of its filled states, over all its element's atoms, and its marks are the means around their 10% and 90% points. Its count includes its share of the bonds, so a formally empty shell has one too.", "Energies are from the valence-band top, and states are counted down to −12 eV, or −17 for Rb 4p, Bi 6s, Bi 6p and Cl 3p. A shell may have gaps between its marks, so its centre is a mean and needn't be a level. Weight in a distant band can pull a mark far out, and the centre too.", "The shares of the highest filled and the lowest empty state are means over any states that are degenerate with them. Those within 0.3 eV can differ, since a flatter band nearby can outweigh that state.", "The rest of the states lies in shells that aren't named, such as most elements' outer s, or in no orbital, as between the atoms. Most metals' empty p shells aren't projected on, so their neighbours' counts and shares take in part of that weight.", "These states are calculated without spin–orbit coupling, which would split Au 5d, Bi 6p and Rb 4p.", "The remaining notes are on the crystal's structure and ground state.", "Without spin–orbit coupling, the gap in r²SCAN+rVV10 of a compound of Pb, Bi or Po can be far wider than the real one, as it is in PbTe and Bi₂Te₃.", "With spin–orbit coupling a gap in r²SCAN+rVV10 is usually too narrow, so it needn't be nearer the real one than the gap without."], "caution": "The crystal's structure or ground state is in some doubt; see the notes after the results.", "values": {"filled_shells": {"Rb 4p": {"electrons_per_atom": 6.0, "centre_eV": -9.47, "lower_mark_eV": -9.5, "upper_mark_eV": -9.4}, "Bi 6s": {"electrons_per_atom": 2.0, "centre_eV": -9.19, "lower_mark_eV": -13.4, "upper_mark_eV": -1.6}, "Bi 6p": {"electrons_per_atom": 1.9, "centre_eV": null, "lower_mark_eV": null, "upper_mark_eV": -2.3}, "Au 5d": {"electrons_per_atom": 9.6, "centre_eV": -1.83, "lower_mark_eV": -4.1, "upper_mark_eV": -0.6}, "Cl 3p": {"electrons_per_atom": 5.5, "centre_eV": -2.15, "lower_mark_eV": -4.1, "upper_mark_eV": -0.9}}, "shares_within_0.3_eV_of_the_valence_band_top_percent": {"Cl 3p": 63, "Au 5d": 21, "Bi 6s": 8, "the rest": 8}, "shares_within_0.3_eV_of_the_conduction_band_bottom_percent": {"Bi 6p": 40, "Cl 3p": 22, "Au 5d": 4, "Bi 6s": 1, "the rest": 33}, "shares_of_the_highest_filled_state_percent": {"Cl 3p": 62, "Au 5d": 20, "Bi 6s": 9, "the rest": 9}, "shares_of_the_lowest_empty_state_percent": {"Bi 6p": 43, "Cl 3p": 21, "Au 5d": 4, "the rest": 32}}, "structure": {"cell": {"a": 7.637, "b": 7.332, "c": 7.673, "alpha": 59.51, "beta": 62.54, "gamma": 90.7}, "sites": [["Rb", "1a", 0, 0, 0], ["Rb", "1a", 0.4728, 0.4467, 0.0072], ["Bi", "1a", 0.7657, 0.2302, 0.4763], ["Au", "1a", 0.2338, 0.5631, 0.4491], ["Cl", "1a", 0.0167, 0.017, 0.5555], ["Cl", "1a", 0.0485, 0.4705, -0.0011], ["Cl", "1a", 0.4563, 0.0332, 0.9417], ["Cl", "1a", 0.5689, 0.5654, 0.3269], ["Cl", "1a", 0.5684, -0.0366, 0.4549], ["Cl", "1a", 0.9053, 0.5609, 0.5358]], "relaxed_in": "r²SCAN+rVV10", "starting_structure": "a calculated one from the Alexandria database"}, "ground_state": {"method": "r²SCAN+rVV10", "program": "our DFT code", "energy_above_hull_meV_per_atom": 74, "magnetic_order": "none"}, "notes_on_the_results": {"notes": ["Part of Bi 6p lies far down, among the s bands, which pull its lower mark down to −14.4 eV, and can pull its centre too, which comes out at −4.88 eV, so neither is given as a value.", "The highest energy at which Rb 4p holds most of the states is −9.32 eV, and the next band begins 3.65 eV above that.", "The remaining notes are on the crystal's structure and ground state.", "The crystal's relaxation moved far from the starting structure."]}, "run_times": {"this_property": ["Our DFT code, r²SCAN+rVV10 single point with density of states (10 atoms, 80 k-points, 810-point k-mesh for the density of states): 46 s on 16 vCPUs (AMD EPYC)."]}}